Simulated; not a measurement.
{"material": "amorphous SiO₂/largely crystalline HfO₂ with an oxide layer of 75% Ca and 25% W", "family": "dipole layers between amorphous silica and largely crystalline hafnia", "design": {"dopant": "W", "codopant": "Ca", "share": 75}, "added_cations_1e14_per_cm2": {"Ca": 5.44, "W": 1.81}, "method": "Learned potentials made this structure. NEP89 quenched the two films, and PET-MAD relaxed them, and then, with every mass set to 25 u, melted the middle of the stack at 5000 K, held it at 3200 K for 4.5 ps, cooled it to 1400 K in 9 ps and then to 100 K, and relaxed it. r²SCAN at 500 eV (PAW, Γ point, dipole correction) then relaxed it for up to 12 steps, towards 0.12 eV/Å. Atoms tagged 0 stayed where the potentials put them, and those tagged 2 moved as one body. The undoped stacks' and crystalline oxides' values were calculated beforehand in the DFT code, with the same PAW files. A threshold shift is the vacuum step of a blank, which is the same stack with a layer of HfO₂, less this stack's.", "check_against_measurements": "This method missed its check: for six elements, differences between mean shifts were 0.32 V off, where 0.25 was allowed and predicting no change gives 0.44. That supports a large change's direction, and not its size. The other quantities are unchecked. No measured shift was compared for Ca. No measured shift was compared for W.", "limits": "There is no silicon channel, gate metal or fixed charge, and the layer was put at the interface by hand. The potentials have no explicit long-range electrostatics. PET-MAD's energies favour large dipoles more than r²SCAN's do, so it probably exaggerates differences between layers. The slab's free faces can set its gap. The melt's height is fixed by an assumed volume for each oxide, which the added thickness mostly repeats.", "note": "This is one small glass. Its step scatters from glass to glass by 0.6 to 1.2 V, depending on the layer, so only the mean of many is a prediction. A state's shares are as the DFT code divides it among the atoms, and another division would give other shares.", "zero_of_the_shifts": "The blank only adds HfO₂ to HfO₂, which should shift nothing, yet its vacuum step lies 0.26 ± 0.05 V from that of the stack with no layer, for an unknown cause. So the zero of these shifts is unsure by about that much, and those from the blank were mostly more negative than the measured ones.", "threshold_shift_of_all_cells_V": {"mean": -0.67, "standard_error": 0.084, "cells": 128, "mean_from_the_stack_with_no_layer": -0.406}, "r2SCAN": {"vacuum_step_hafnia_less_silica_eV": -2.176, "slab_gap_eV": 2.473, "highest_filled_state_shares": {"Si": 0.05, "O": 0.94, "Hf": 0.0, "Ca": 0.01, "W": 0.0}, "lowest_empty_state_shares": {"Si": 0.01, "O": 0.41, "Hf": 0.02, "Ca": 0.01, "W": 0.55}, "threshold_shift_V": 0.201, "largest_force_left_eV_per_angstrom": 0.092, "dopants": {"Ca": {"effective_coordination_number": 4.97, "oxygen_bond_angstrom": 2.35, "share_of_its_oxygens_on_Si": 0.58, "share_of_its_oxygens_on_Hf": 0.46}, "W": {"effective_coordination_number": 3.98, "oxygen_bond_angstrom": 1.791, "share_of_its_oxygens_on_Si": 0.12, "share_of_its_oxygens_on_Hf": 0.38}}, "Si_O_Si_bridges": 42, "oxygens_on_one_Si": 12, "O_O_bonds": 0}, "structure_from_the_learned_potentials": {"cell_angstrom": [10.5, 10.5, 29.0], "elements": "Si Si O O O Si O Si Si O O Si O O Si O O O O O O Si O O Si Si Si Si O O O Si O O O O Si O Si O O O O O Si O O O Si O O Si O Si O O Si O O O Si O Si O O O O O Si O Si O O O O Hf O Hf O Hf O O Hf O Hf Hf O O Hf O O O Hf O Hf O Hf O O O Hf O Hf O Hf Hf O Hf O O O O O O O O O O O O Hf O O O O Hf Hf O O Hf O O O Hf Hf Hf O Hf O O Hf O O O Ca O Ca O O O Ca W O Ca O O O O W O Ca O O Ca", "tags": "01101100010001111011011010111101100111011111110010010011101000001100010021211111222212222112121221111122111221211121212122121212122221222111221111111111111111111111", "positions_angstrom": [[5.265, 9.789, 6.132], [7.446, 5.822, 9.17], [1.685, 8.187, 16.552], [4.364, 3.748, 6.537], [8.647, 5.654, 10.252], [0.27, 8.276, 15.651], [2.082, 4.79, 7.188], [4.171, 7.804, 8.145], [0.012, 1.104, 6.859], [2.745, 8.098, 13.572], [4.382, 6.175, 7.865], [0.307, 8.926, 5.867], [2.952, 1.602, 7.342], [5.383, 0.648, 15.766], [9.886, 9.057, 11.052], [8.058, 6.832, 13.099], [4.294, 6.505, 12.093], [5.263, 8.869, 7.51], [9.201, 3.244, 10.672], [8.428, 2.161, 12.788], [6.665, 4.502, 8.658], [1.468, 8.986, 13.072], [1.829, 2.957, 9.062], [0.81, 10.486, 5.971], [7.869, 3.105, 11.56], [8.231, 9.89, 6.104], [8.234, 2.754, 14.273], [5.181, 7.314, 10.916], [5.216, 3.6, 16.387], [0.513, 8.176, 11.979], [0.596, 0.721, 8.357], [7.519, 5.372, 13.599], [0.086, 6.766, 15.138], [3.448, 6.298, 5.496], [4.139, 8.991, 5.206], [6.038, 8.318, 11.85], [1.521, 0.759, 11.311], [6.66, 2.615, 10.647], [2.056, 1.378, 8.675], [9.452, 8.877, 16.414], [9.495, 8.344, 9.658], [1.468, 2.234, 11.784], [6.32, 6.657, 9.981], [7.254, 4.494, 12.264], [9.903, 4.622, 10.189], [2.156, 10.276, 12.462], [1.498, 8.148, 5.076], [10.365, 4.466, 8.664], [7.374, 8.387, 12.796], [6.758, 9.815, 5.446], [2.825, 8.132, 7.287], [5.71, 3.481, 9.594], [8.307, 6.558, 7.957], [2.994, 7.885, 5.679], [4.157, 7.946, 9.786], [2.537, 0.586, 9.985], [3.37, 6.569, 13.454], [8.932, 0.849, 6.496], [0.087, 10.497, 10.946], [9.318, 9.075, 5.178], [3.603, 5.219, 6.757], [0.397, 2.699, 6.748], [4.455, 2.186, 7.144], [5.073, 0.924, 6.306], [4.492, 4.168, 10.304], [0.578, 5.127, 11.116], [5.297, 2.321, 8.542], [10.45, 8.149, 7.286], [1.056, 3.74, 7.857], [2.213, 5.473, 13.42], [9.045, 8.014, 8.115], [8.076, 9.159, 7.537], [2.084, 5.692, 23.864], [5.549, 1.849, 20.079], [9.08, 5.692, 23.86], [9.153, 8.815, 18.443], [2.011, 1.844, 19.875], [3.82, 5.974, 19.782], [6.5, 2.75, 14.137], [7.363, 0.885, 19.706], [9.073, 2.883, 23.92], [2.079, 0.442, 23.87], [0.331, 1.734, 23.498], [0.335, 0.48, 21.914], [5.456, 6.071, 16.382], [9.086, 9.571, 22.4], [9.085, 0.443, 23.872], [0.33, 3.206, 22.112], [3.832, 6.982, 23.496], [6.538, 5.182, 17.948], [3.915, 7.211, 18.064], [5.581, 8.132, 23.923], [7.183, 5.845, 19.79], [5.577, 0.442, 23.856], [2.089, 8.542, 18.574], [7.34, 0.475, 21.914], [2.083, 4.32, 22.393], [9.022, 4.958, 20.118], [2.1, 4.518, 20.239], [0.594, 4.606, 18.086], [5.472, 3.284, 18.562], [2.444, 3.57, 16.297], [9.077, 4.317, 22.394], [7.318, 5.728, 21.914], [0.41, 5.73, 19.75], [3.855, 0.668, 19.758], [7.66, 7.537, 18.886], [5.575, 4.322, 22.397], [2.084, 2.884, 23.921], [9.084, 9.822, 20.253], [2.082, 8.134, 23.922], [3.949, 6.495, 15.022], [2.173, 9.798, 20.271], [7.157, 2.318, 18.204], [7.336, 8.452, 22.111], [3.866, 9.711, 18.261], [5.577, 5.69, 23.875], [0.479, 9.888, 18.374], [3.82, 0.473, 21.909], [2.496, 0.365, 15.665], [5.583, 9.564, 22.393], [5.574, 2.882, 23.921], [2.116, 7.051, 19.945], [3.833, 8.449, 22.103], [5.614, 9.86, 20.215], [3.827, 1.733, 23.49], [2.19, 3.319, 18.444], [3.829, 3.196, 22.096], [5.567, 4.531, 20.255], [7.331, 6.982, 23.498], [0.335, 8.452, 22.101], [0.336, 5.73, 21.909], [7.324, 3.202, 22.102], [0.359, 0.695, 19.856], [0.335, 6.986, 23.492], [2.084, 9.57, 22.395], [3.836, 5.726, 21.912], [5.657, 8.53, 18.626], [3.581, 2.371, 14.306], [5.506, 7.107, 20.074], [7.327, 1.736, 23.492], [9.087, 8.132, 23.924], [3.867, 2.042, 18.197], [5.915, 7.962, 16.638], [2.565, 4.041, 11.359], [0.526, 2.235, 14.513], [10.489, 6.027, 13.009], [9.257, 1.813, 19.571], [8.562, 9.113, 11.961], [6.443, 5.619, 14.755], [7.649, 10.263, 15.785], [1.719, 1.961, 15.706], [10.494, 7.354, 18.697], [9.195, 3.028, 17.59], [0.533, 9.262, 14.366], [3.774, 4.651, 18.268], [6.982, 9.13, 14.119], [7.34, 10.008, 18.166], [5.108, 2.295, 15.168], [8.672, 4.372, 14.316], [1.839, 5.717, 15.989], [0.82, 1.939, 17.346], [8.518, 1.958, 15.604], [3.918, 9.114, 15.634]]}, "structure_after_r2SCAN": {"cell_angstrom": [10.5, 10.5, 29.0], "elements": "Si Si O O O Si O Si Si O O Si O O Si O O O O O O Si O O Si Si Si Si O O O Si O O O O Si O Si O O O O O Si O O O Si O O Si O Si O O Si O O O Si O Si O O O O O Si O Si O O O O Hf O Hf O Hf O O Hf O Hf Hf O O Hf O O O Hf O Hf O Hf O O O Hf O Hf O Hf Hf O Hf O O O O O O O O O O O O Hf O O O O Hf Hf O O Hf O O O Hf Hf Hf O Hf O O Hf O O O Ca O Ca O O O Ca W O Ca O O O O W O Ca O O Ca", "tags": "01101100010001111011011010111101100111011111110010010011101000001100010021211111222212222112121221111122111221211121212122121212122221222111221111111111111111111111", "positions_angstrom": [[5.265, 9.789, 6.132], [7.465, 5.81, 9.16], [1.743, 8.058, 16.51], [4.364, 3.748, 6.537], [8.651, 5.621, 10.257], [0.333, 8.162, 15.613], [2.082, 4.79, 7.188], [4.171, 7.804, 8.145], [0.012, 1.104, 6.859], [2.839, 8.099, 13.495], [4.382, 6.175, 7.865], [0.307, 8.926, 5.867], [2.952, 1.602, 7.342], [5.48, 0.553, 15.79], [9.929, 9.057, 11.045], [8.064, 6.733, 13.055], [4.393, 6.496, 12.083], [5.263, 8.869, 7.51], [9.3, 3.232, 10.708], [8.455, 2.042, 12.735], [6.665, 4.502, 8.658], [1.541, 8.972, 13.026], [1.834, 2.96, 9.064], [0.81, 10.486, 5.971], [7.935, 3.022, 11.515], [8.231, 9.89, 6.104], [8.23, 2.639, 14.209], [5.224, 7.326, 10.884], [5.322, 3.492, 16.322], [0.613, 8.177, 11.902], [0.596, 0.721, 8.357], [7.534, 5.269, 13.563], [0.108, 6.652, 15.122], [3.448, 6.298, 5.496], [4.139, 8.991, 5.206], [6.111, 8.331, 11.788], [1.527, 0.79, 11.331], [6.772, 2.535, 10.55], [2.056, 1.378, 8.675], [9.532, 8.789, 16.377], [9.493, 8.355, 9.661], [1.471, 2.261, 11.819], [6.346, 6.67, 9.94], [7.277, 4.382, 12.234], [9.936, 4.625, 10.191], [2.178, 10.314, 12.482], [1.498, 8.148, 5.076], [10.365, 4.466, 8.664], [7.412, 8.304, 12.773], [6.758, 9.815, 5.446], [2.825, 8.132, 7.287], [5.761, 3.448, 9.597], [8.307, 6.558, 7.957], [2.994, 7.885, 5.679], [4.164, 7.95, 9.787], [2.533, 0.611, 10.003], [3.449, 6.565, 13.419], [8.932, 0.849, 6.496], [0.093, 10.519, 10.973], [9.318, 9.075, 5.178], [3.603, 5.219, 6.757], [0.397, 2.699, 6.748], [4.455, 2.186, 7.144], [5.073, 0.924, 6.306], [4.588, 4.111, 10.398], [0.624, 5.149, 11.09], [5.297, 2.321, 8.542], [10.45, 8.149, 7.286], [1.056, 3.74, 7.857], [2.282, 5.479, 13.407], [9.045, 8.014, 8.115], [8.076, 9.159, 7.537], [2.209, 5.686, 23.786], [5.667, 1.808, 19.997], [9.205, 5.686, 23.783], [9.258, 8.774, 18.398], [2.149, 1.814, 19.82], [3.938, 5.923, 19.697], [6.495, 2.61, 14.034], [7.498, 0.858, 19.634], [9.198, 2.876, 23.842], [2.204, 0.435, 23.792], [0.456, 1.727, 23.42], [0.46, 0.474, 21.836], [5.523, 6.028, 16.365], [9.211, 9.565, 22.323], [9.21, 0.437, 23.794], [0.455, 3.2, 22.034], [3.957, 6.975, 23.418], [6.656, 5.134, 17.876], [4.062, 7.163, 17.989], [5.706, 8.125, 23.845], [7.304, 5.793, 19.712], [5.702, 0.435, 23.779], [2.206, 8.499, 18.497], [7.464, 0.468, 21.836], [2.208, 4.313, 22.315], [9.139, 4.91, 20.071], [2.246, 4.481, 20.156], [0.706, 4.559, 18.014], [5.6, 3.232, 18.485], [2.486, 3.484, 16.228], [9.202, 4.311, 22.316], [7.443, 5.722, 21.836], [0.522, 5.675, 19.674], [3.972, 0.624, 19.677], [7.767, 7.5, 18.857], [5.7, 4.315, 22.319], [2.209, 2.878, 23.843], [9.206, 9.815, 20.186], [2.207, 8.128, 23.844], [4.031, 6.52, 14.99], [2.288, 9.764, 20.195], [7.299, 2.302, 18.153], [7.461, 8.446, 22.033], [3.976, 9.656, 18.194], [5.702, 5.683, 23.797], [0.593, 9.822, 18.303], [3.945, 0.466, 21.831], [2.532, 0.186, 15.697], [5.707, 9.557, 22.315], [5.699, 2.876, 23.843], [2.237, 7.002, 19.841], [3.958, 8.442, 22.026], [5.73, 9.825, 20.152], [3.952, 1.726, 23.412], [2.309, 3.276, 18.365], [3.954, 3.19, 22.018], [5.681, 4.488, 20.177], [7.456, 6.975, 23.42], [0.46, 8.446, 22.023], [0.461, 5.723, 21.831], [7.449, 3.196, 22.024], [0.496, 0.668, 19.756], [0.46, 6.979, 23.414], [2.208, 9.564, 22.317], [3.961, 5.719, 21.834], [5.786, 8.477, 18.584], [3.574, 2.181, 14.368], [5.62, 7.054, 20.016], [7.452, 1.729, 23.414], [9.212, 8.125, 23.846], [3.983, 1.991, 18.117], [6.062, 7.896, 16.6], [2.602, 4.029, 11.326], [0.544, 2.001, 14.551], [10.526, 6.076, 12.941], [9.392, 1.784, 19.485], [8.65, 9.04, 12.027], [6.45, 5.502, 14.714], [7.72, 10.13, 15.736], [1.82, 1.813, 15.673], [10.552, 7.3, 18.692], [9.326, 2.973, 17.465], [0.584, 9.134, 14.322], [3.902, 4.618, 18.149], [6.974, 8.982, 14.119], [7.455, 9.975, 18.112], [5.165, 2.167, 15.143], [8.672, 4.252, 14.289], [1.918, 5.622, 15.882], [0.949, 1.852, 17.358], [8.509, 1.847, 15.542], [4.068, 9.022, 15.584]]}, "run_times": ["melt and quench of 2 cells with the learned potential PET-MAD, 64 runs (164 atoms): 2,000 to 4,723 s each on 4 vCPUs (AMD EPYC, Intel Xeon).", "r²SCAN relaxation, 128 runs (164 atoms): 108 to 701 s each on 16 vCPUs (AMD EPYC, Intel Xeon).", "HSE06 single point, 4 runs (164 atoms): 412 to 460 s each on 16 vCPUs (AMD EPYC)."]}